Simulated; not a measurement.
{"formula": "Cs2SrCaBi2", "space_group": "P-4m2", "property": "refractive index and optical absorption", "method": {"name": "r²SCAN with spin–orbit coupling, by independent particles, with the shift that would give HSE06's gap without the coupling, and without excitons, local fields or phonons", "program": "dft", "known_error": "In our tests it missed 15 measured gaps of compounds of Tl, Pb or Bi by 0.4 eV on average, mostly too low, and eight refractive indices were 4% too high."}, "notes": ["Each transition is smeared by 0.1 eV, which limits how well an onset is placed.", "The remaining notes are on the crystal's structure and ground state.", "Without spin–orbit coupling, the gap in r²SCAN+rVV10 of a compound of Pb, Bi or Po can be far wider than the real one, as it is in PbTe and Bi₂Te₃.", "With spin–orbit coupling a gap in r²SCAN+rVV10 is usually too narrow, so it needn't be nearer the real one than the gap without."], "caution": "Some of these results are doubtful; see the notes after them.", "structure": {"cell": {"a": 5.61, "c": 8.922}, "sites": [["Cs", "2g", 0, 0.5, 0.3667], ["Sr", "1a", 0, 0, 0], ["Ca", "1b", 0.5, 0.5, 0], ["Bi", "2g", 0, 0.5, 0.8041]], "relaxed_in": "r²SCAN+rVV10", "starting_structure": "a calculated one from the Open Quantum Materials Database"}, "values": {"refractive_index_at_long_wavelengths": 2.63, "electronic_permittivity": 6.92, "refractive_index_at_589_nm": 3.35, "refractive_index_at_589_nm_by_polarisation": {"across c": 3.37, "along c": 3.33}, "birefringence_at_long_wavelengths": 0.002, "birefringence_at_589_nm": 0.045, "abbe_number": null, "onset_of_direct_absorption_at_1_per_μm_eV": 1.5, "onset_above_band_gap_eV": 0.31, "onset_of_direct_absorption_at_10_per_μm_eV": 2.0, "direct_absorption_at_589_nm_per_μm": 13, "efficiency_of_an_ideal_solar_cell_0.5_μm_thick_by_direct_absorption_percent": 24.5}, "ground_state": {"method": "r²SCAN+rVV10", "program": "dft", "energy_above_hull_meV_per_atom": 8, "magnetic_order": "none"}, "notes_on_the_results": {"notes": ["Every transition is moved up by 0.11 eV, which without the coupling would make the least direct gap 1.64 eV, as in HSE06. The coupling narrows r²SCAN's least direct gap by 0.40 eV, to 1.14 eV, which the shift makes 1.24 eV. It narrows r²SCAN's band gap by 0.37 eV, and the same change turns the 1.56 eV in HSE06 into 1.19 eV.", "Some polarisation reaches 1 per μm at 1.46 eV, and at 1.58 eV all of them do, a spread of 0.12 eV. By axis, it is first reached at 1.46 eV across c and 1.58 eV along c.", "Up to 8 eV, the mean ε₂, smoothed by 0.1 eV, has a peak of 9.9 at 3.3 eV.", "Light of 589 nm lies above the direct gap, so the index there is the real part of a complex one, which we haven't tested and which can change fast with the wavelength. The mean index rises by 0.0869 from 656 to 486 nm, for an Abbe number of 27.1, which doesn't count, since the crystal absorbs at or near those wavelengths.", "Sunlight (AM1.5G) offers 40.6 mA/cm² above the band gap of 1.19 eV, of which a film 500 nm thick on a mirror, with no reflection at its front, absorbs 30.0 by direct transitions. With only the radiative loss of a perfect absorber with that gap, a film's efficiency would be 24.5%.", "Without the coupling, by the same functional and shift, absorption would reach 1 per μm at 1.84 eV, which is 0.28 eV above its band gap of 1.56 eV; the spread between polarisations would be 0.14 eV; at 589 nm the absorption would be 3.7 per μm and the index 3.33; a film's efficiency would be 22.0%."]}, "run_times": {"this_property": ["r²SCAN single point, 2 runs (6 atoms): 9 s (36 k-points) and 14 s (150 k-points) on 4 vCPUs (Intel Xeon).", "r²SCAN single point with band energies, 2 runs (6 atoms, 36 k-points): 15 s (bands at 16 k-points) and 20 s (bands at 44 k-points) on 4 vCPUs (Intel Xeon).", "HSE06 single point with band energies (6 atoms, 75 k-points, bands at 6 k-points): 25 s on 16 vCPUs (Intel Xeon).", "r²SCAN+SOC single point with band energies (6 atoms, 36 k-points, with a search for the band edges over many further k-points): 17 s on 16 vCPUs (Intel Xeon).", "r²SCAN+SOC single point with independent-particle optics (6 atoms, 75 k-points, 9,375-point k-mesh for the optics, 182 bands): 27 min on 16 vCPUs (Intel Xeon).", "r²SCAN single point with independent-particle optics (6 atoms, 75 k-points, 9,375-point k-mesh for the optics, 91 bands): 3.4 min on 16 vCPUs (Intel Xeon).", "r²SCAN single point with independent-particle optics (6 atoms, 64 k-points, 91 bands, k·p interpolation between the k-points): 34 s on 4 vCPUs (Intel Xeon).", "Together these used 8.5 vCPU-hours."]}}